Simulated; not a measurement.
{"formula": "SrLa2Au", "space_group": "P4mm", "property": "a calculation that gave no result", "of": {"calculation": "a calculation of field gradients", "settings": {"element": "Au", "spin_orbit": false}}, "method": {"name": "a calculation of field gradients, for the crystal as relaxed in r²SCAN", "program": "dft"}, "notes": ["The remaining notes are on the crystal's structure and ground state.", "r²SCAN can give a metal moments that are too large, or that the real one lacks, and can choose the wrong order."], "structure": {"cell": {"a": 3.83, "c": 9.638}, "sites": [["Sr", "1a", 0, 0, 0], ["La", "1a", 0, 0, 0.3811], ["La", "1b", 0.5, 0.5, 0.649], ["Au", "1b", 0.5, 0.5, 0.2097]], "relaxed_in": "r²SCAN", "starting_structure": "a calculated one from the Alexandria database"}, "ground_state": {"method": "r²SCAN", "program": "dft", "energy_above_hull_meV_per_atom": 89, "magnetic_order": "ferromagnetic"}, "notes_on_the_results": {"notes": ["The electrons settled in another state when they were calculated again."]}, "run_times": {"this_calculation": ["r²SCAN single point with electric field gradients, with its SCF unconverged, 2 runs (4 atoms, 7,056 k-points, spin-polarised, 800 eV cutoff): 15 to 25 min each on 16 vCPUs (AMD EPYC).", "r²SCAN single point with electric field gradients, 2 runs (4 atoms, 7,056 k-points, spin-polarised, 800 eV cutoff): 8.2 to 23 min each on 16 vCPUs.", "Together these used 19 vCPU-hours."]}}